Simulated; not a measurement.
{"formula": "Ag6RuF12", "space_group": "R-3", "property": "dielectric response", "method": {"name": "PBEsol+U (U = 3.5 eV on Ru) perturbation theory, at 0 K", "program": "dft", "known_error": "In our tests of PBEsol on magnetic insulators, nearly all with a U, the electronic permittivity was typically 17% above the measured one (17 crystals, whose mean errors ran from 5 to 40%), and the static one typically 15% off, mostly too high, and at worst by about 43% (19, many measured at room temperature), but no tested crystal had a moment on a 4d or 5d metal."}, "notes": ["The remaining notes are on the crystal's structure and ground state.", "r²SCAN can choose the wrong magnetic order, or give one to a crystal that really has none."], "caution": "Some of these results are doubtful; see the notes after them.", "values": {"static_permittivity": null, "electronic_permittivity": null, "ionic_permittivity": null, "refractive_index": null, "principal_refractive_indices": null, "birefringence": null, "reflectance_below_the_gap": null, "electronic_polarisability_Å3_per_formula_unit": null, "static_permittivity_tensor": null, "electronic_permittivity_tensor": null, "born_charges_e": null, "infrared_active_frequencies_cm-1": null, "permittivity_that_each_adds": null, "other_optical_frequencies_cm-1": null, "highest_polar_longitudinal_frequency_cm-1": null}, "structure": {"cell": {"a": 10.084, "c": 9.777}, "sites": [["Ag", "18f", 0.0348, 0.2475, 0.6466], ["Ru", "3a", 0, 0, 0], ["F", "18f", 0.0159, 0.2261, 0.3943], ["F", "18f", 0.0526, 0.1772, 0.8924]], "relaxed_in": "r²SCAN", "starting_structure": "a calculated one from the Alexandria database"}, "ground_state": {"method": "r²SCAN", "program": "dft", "energy_above_hull_meV_per_atom": 12, "magnetic_order": "antiferromagnetic"}, "notes_on_the_results": {"notes": ["Those differ slightly, which adds to the error of any difference between the runs, and can by itself fail a check.", "No permittivity is given. In r²SCAN the gap is under 0.3 eV, so the crystal was relaxed again in PBEsol+U, with a U of 3.5 eV on Ru. These results are for that crystal, and the structure that is given is the one from which it began. The new cell is 2.2% smaller, with the space group P-1, and its gap on the k-mesh is 0.04 eV. Any axes, sites and symmetries in these results are that group's. In PBEsol+U the crystal has no gap, so it screens a steady field completely.", "The remaining notes are on the crystal's structure and ground state.", "Without a U, the gap in r²SCAN of a compound with moments on an open d shell can be several times too narrow.", "The ground state leaves out spin–orbit coupling, which is strong on Ru, and can change or remove the moments, and with them the order and any gap."]}, "run_times": {"this_property": ["PBEsol+U single point (38 atoms, 3×3×3 k-mesh, spin-polarised): 26 s on 16 vCPUs (Intel Xeon).", "PBEsol+U search for the lowest filling of the orbitals, 2 runs (38 atoms, spin-polarised, light settings): 3.5 min (9 k-points) and 4.6 min (8 k-points) on 16 vCPUs.", "PBEsol+U single point, 10 runs (38 atoms, 3×3×3 k-mesh, spin-polarised): 23 to 39 s each on 16 vCPUs, summing to 5.3 min.", "PBEsol+U relaxation, 4 runs (38 atoms, spin-polarised): from 50 s (80 k-points, 2 steps) to 7.4 min (80 k-points, 16 steps) on 16 vCPUs, summing to 14 min.", "PBEsol+U single point with band energies (38 atoms, 175 k-points, bands at 247 k-points, spin-polarised): 4.4 min on 16 vCPUs (Intel Xeon).", "Together these used 8.6 vCPU-hours."]}}